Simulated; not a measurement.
{"series": "A free film of a compound in the phase monoclinic (P2₁/c) with (010) faces, 6 layers of cations thick, at its crystal's own lattice, with 2 × (HCl taken up) on each face of the cell", "what_changes": "the compound", "about": "These values are gathered from the members' own records, and the series may have further members that aren't given here. A pair of members is compared in the methods that have both. The methods disagree on it if two put it in opposite orders, each by more than any stated margin, and it's otherwise too close to tell if one is within that margin. Signs are counted likewise. A percentage is null where the mean size is within the margin. Agreement between methods doesn't show that they're right.", "quantities": [{"quantity": "the mean surface energy of its two faces, against free HCl at 0 K, in J/m²", "methods_and_checks": ["Single points, in VASP unless another code is named, on r²SCAN+rVV10 structures that the learned potential PET-MAD searched, at 0 K with static nuclei. One-shot HSE06 is HSE06's energy and levels on r²SCAN+rVV10's orbitals, without self-consistency. It hasn't been checked against measurements. A search with twice the effort, from another seed, found a lower form, by over 0.02 J/m², in 3 of 34 films with an ending or moved ions that keep their phase. The largest gain was 0.09 J/m², or 8% of their mean surface energy. The records give the forms so found, but a film with no such start may have missed as much."], "members": [{"member": "HfO2", "r²SCAN+rVV10": -0.095, "r²SCAN": -0.069, "PBEsol": -0.156, "LDA": -0.442, "one-shot HSE06": -0.004, "HSE06": -0.009}, {"member": "ZrO2", "r²SCAN+rVV10": -0.166, "r²SCAN": -0.136, "PBEsol": -0.198, "LDA": -0.474, "one-shot HSE06": -0.058, "HSE06": -0.062}, {"member": "Hf0.5Zr0.5O2", "r²SCAN+rVV10": -0.131, "r²SCAN": -0.103, "PBEsol": -0.177, "LDA": -0.458, "one-shot HSE06": -0.031, "HSE06": -0.035}], "agreement": {"margin": 0.02, "all methods": {"on_each_member's_sign": {"agree": 2, "disagree": 0, "too_close_to_tell": 1}, "on_each_pair's_order": {"agree": 1, "disagree": 0, "too_close_to_tell": 2}}, "r²SCAN against r²SCAN+rVV10": {"on_each_member's_sign": {"agree": 3, "disagree": 0}, "on_each_pair's_order": {"agree": 3, "disagree": 0}, "mean_difference": 0.028, "mean_absolute_difference_as_percent_of_the_mean_size": 21.4, "mean_absolute_difference_in_changes_between_members_as_percent_of_their_mean_size": 5.6}, "PBEsol against r²SCAN+rVV10": {"on_each_member's_sign": {"agree": 3, "disagree": 0}, "on_each_pair's_order": {"agree": 3, "disagree": 0}, "mean_difference": -0.0463, "mean_absolute_difference_as_percent_of_the_mean_size": 35.5, "mean_absolute_difference_in_changes_between_members_as_percent_of_their_mean_size": 40.8}, "LDA against r²SCAN+rVV10": {"on_each_member's_sign": {"agree": 3, "disagree": 0}, "on_each_pair's_order": {"agree": 1, "disagree": 0, "too_close_to_tell": 2}, "mean_difference": -0.327, "mean_absolute_difference_as_percent_of_the_mean_size": 250.5, "mean_absolute_difference_in_changes_between_members_as_percent_of_their_mean_size": 54.9}, "one-shot HSE06 against r²SCAN+rVV10": {"on_each_member's_sign": {"agree": 2, "disagree": 0, "too_close_to_tell": 1}, "on_each_pair's_order": {"agree": 3, "disagree": 0}, "mean_difference": 0.0997, "mean_absolute_difference_as_percent_of_the_mean_size": 76.3, "mean_absolute_difference_in_changes_between_members_as_percent_of_their_mean_size": 23.9}, "HSE06 against r²SCAN+rVV10": {"on_each_member's_sign": {"agree": 2, "disagree": 0, "too_close_to_tell": 1}, "on_each_pair's_order": {"agree": 3, "disagree": 0}, "mean_difference": 0.0953, "mean_absolute_difference_as_percent_of_the_mean_size": 73.0, "mean_absolute_difference_in_changes_between_members_as_percent_of_their_mean_size": 25.4}}}, {"quantity": "the film's energy over the compound's usual crystal, against free HCl at 0 K, in meV per cation", "methods_and_checks": ["Single points, in VASP unless another code is named, on r²SCAN+rVV10 structures that the learned potential PET-MAD searched, at 0 K with static nuclei. One-shot HSE06 is HSE06's energy and levels on r²SCAN+rVV10's orbitals, without self-consistency. It hasn't been checked against measurements. A search with twice the effort, from another seed, found a lower form, by over 0.02 J/m², in 3 of 34 films with an ending or moved ions that keep their phase. The largest gain was 0.09 J/m², or 8% of their mean surface energy. The records give the forms so found, but a film with no such start may have missed as much."], "members": [{"member": "HfO2", "r²SCAN+rVV10": -26.1, "r²SCAN": -19.0, "PBEsol": -42.8, "LDA": -121.2, "one-shot HSE06": -1.0, "HSE06": -2.5}, {"member": "ZrO2", "r²SCAN+rVV10": -46.3, "r²SCAN": -38.0, "PBEsol": -55.3, "LDA": -132.1, "one-shot HSE06": -16.2, "HSE06": -17.3}, {"member": "Hf0.5Zr0.5O2", "r²SCAN+rVV10": -36.2, "r²SCAN": -28.5, "PBEsol": -48.9, "LDA": -126.5, "one-shot HSE06": -8.4, "HSE06": -9.8}], "agreement": {"margin": 3.0, "all methods": {"on_each_member's_sign": {"agree": 2, "disagree": 0, "too_close_to_tell": 1}, "on_each_pair's_order": {"agree": 3, "disagree": 0}}, "r²SCAN against r²SCAN+rVV10": {"on_each_member's_sign": {"agree": 3, "disagree": 0}, "on_each_pair's_order": {"agree": 3, "disagree": 0}, "mean_difference": 7.7, "mean_absolute_difference_as_percent_of_the_mean_size": 21.3, "mean_absolute_difference_in_changes_between_members_as_percent_of_their_mean_size": 5.9}, "PBEsol against r²SCAN+rVV10": {"on_each_member's_sign": {"agree": 3, "disagree": 0}, "on_each_pair's_order": {"agree": 3, "disagree": 0}, "mean_difference": -12.8, "mean_absolute_difference_as_percent_of_the_mean_size": 35.4, "mean_absolute_difference_in_changes_between_members_as_percent_of_their_mean_size": 38.1}, "LDA against r²SCAN+rVV10": {"on_each_member's_sign": {"agree": 3, "disagree": 0}, "on_each_pair's_order": {"agree": 3, "disagree": 0}, "mean_difference": -90.4, "mean_absolute_difference_as_percent_of_the_mean_size": 249.7, "mean_absolute_difference_in_changes_between_members_as_percent_of_their_mean_size": 46.0}, "one-shot HSE06 against r²SCAN+rVV10": {"on_each_member's_sign": {"agree": 2, "disagree": 0, "too_close_to_tell": 1}, "on_each_pair's_order": {"agree": 3, "disagree": 0}, "mean_difference": 27.7, "mean_absolute_difference_as_percent_of_the_mean_size": 76.4, "mean_absolute_difference_in_changes_between_members_as_percent_of_their_mean_size": 24.8}, "HSE06 against r²SCAN+rVV10": {"on_each_member's_sign": {"agree": 2, "disagree": 0, "too_close_to_tell": 1}, "on_each_pair's_order": {"agree": 3, "disagree": 0}, "mean_difference": 26.3, "mean_absolute_difference_as_percent_of_the_mean_size": 72.7, "mean_absolute_difference_in_changes_between_members_as_percent_of_their_mean_size": 26.7}}}, {"quantity": "the film's gap, in eV", "methods_and_checks": ["Single points, in VASP unless another code is named, on r²SCAN+rVV10 structures that the learned potential PET-MAD searched, at 0 K with static nuclei. One-shot HSE06 is HSE06's energy and levels on r²SCAN+rVV10's orbitals, without self-consistency. The crystals' ionisation energies in HSE06, one-shot or self-consistent, against 9 from photoemission on oxides and GaN: 7% off on average (our mark is 10%), and 3 are too large in size; the changes between them are 71% off (mark 50%), and 24 of 27 go the right way. This missed our marks. A search with twice the effort, from another seed, found a lower form, by over 0.02 J/m², in 3 of 34 films with an ending or moved ions that keep their phase. The largest gain was 0.09 J/m², or 8% of their mean surface energy. The records give the forms so found, but a film with no such start may have missed as much. With hydrogen on the faces, the levels depend on which of several nearly tied arrangements is lowest. In 33 of our first 94 watered films with several forms, those within 0.1 eV of each other differed by over 0.5 eV in the vacuum's step, and by up to 1.9 eV, or 30% of an ionisation energy. One-shot gaps are wider than self-consistent ones by 10% in TiO2, 32% in CeO2, and within 5% of them in our other compounds that had both."], "members": [{"member": "HfO2", "r²SCAN+rVV10": 4.0, "one-shot HSE06": 5.12, "HSE06": 4.98}, {"member": "ZrO2", "r²SCAN+rVV10": 3.56, "one-shot HSE06": 4.64, "HSE06": 4.51}, {"member": "Hf0.5Zr0.5O2", "r²SCAN+rVV10": 3.69, "one-shot HSE06": 4.79, "HSE06": 4.66}], "agreement": {"margin": 0.05, "all methods": {"on_each_member's_sign": {"agree": 3, "disagree": 0}, "on_each_pair's_order": {"agree": 3, "disagree": 0}}, "one-shot HSE06 against r²SCAN+rVV10": {"on_each_member's_sign": {"agree": 3, "disagree": 0}, "on_each_pair's_order": {"agree": 3, "disagree": 0}, "mean_difference": 1.1, "mean_absolute_difference_as_percent_of_the_mean_size": 29.3, "mean_absolute_difference_in_changes_between_members_as_percent_of_their_mean_size": 9.1}, "HSE06 against r²SCAN+rVV10": {"on_each_member's_sign": {"agree": 3, "disagree": 0}, "on_each_pair's_order": {"agree": 3, "disagree": 0}, "mean_difference": 0.967, "mean_absolute_difference_as_percent_of_the_mean_size": 25.8, "mean_absolute_difference_in_changes_between_members_as_percent_of_their_mean_size": 6.8}}}, {"quantity": "the crystal's ionisation energy through the film's faces, as their mean, in eV", "methods_and_checks": ["Single points, in VASP unless another code is named, on r²SCAN+rVV10 structures that the learned potential PET-MAD searched, at 0 K with static nuclei. One-shot HSE06 is HSE06's energy and levels on r²SCAN+rVV10's orbitals, without self-consistency. The crystals' ionisation energies in HSE06, one-shot or self-consistent, against 9 from photoemission on oxides and GaN: 7% off on average (our mark is 10%), and 3 are too large in size; the changes between them are 71% off (mark 50%), and 24 of 27 go the right way. This missed our marks. A search with twice the effort, from another seed, found a lower form, by over 0.02 J/m², in 3 of 34 films with an ending or moved ions that keep their phase. The largest gain was 0.09 J/m², or 8% of their mean surface energy. The records give the forms so found, but a film with no such start may have missed as much. With hydrogen on the faces, the levels depend on which of several nearly tied arrangements is lowest. In 33 of our first 94 watered films with several forms, those within 0.1 eV of each other differed by over 0.5 eV in the vacuum's step, and by up to 1.9 eV, or 30% of an ionisation energy. One-shot gaps are wider than self-consistent ones by 10% in TiO2, 32% in CeO2, and within 5% of them in our other compounds that had both."], "members": [{"member": "HfO2", "r²SCAN+rVV10": 8.44, "one-shot HSE06": 9.18, "HSE06": 9.19}, {"member": "ZrO2", "r²SCAN+rVV10": 8.53, "one-shot HSE06": 9.26, "HSE06": 9.26}, {"member": "Hf0.5Zr0.5O2", "r²SCAN+rVV10": 8.48, "one-shot HSE06": 9.21, "HSE06": 9.22}], "agreement": {"margin": 0.05, "all methods": {"on_each_member's_sign": {"agree": 3, "disagree": 0}, "on_each_pair's_order": {"agree": 1, "disagree": 0, "too_close_to_tell": 2}}, "one-shot HSE06 against r²SCAN+rVV10": {"on_each_member's_sign": {"agree": 3, "disagree": 0}, "on_each_pair's_order": {"agree": 1, "disagree": 0, "too_close_to_tell": 2}, "mean_difference": 0.733, "mean_absolute_difference_as_percent_of_the_mean_size": 8.6, "mean_absolute_difference_in_changes_between_members_as_percent_of_their_mean_size": 11.1}, "HSE06 against r²SCAN+rVV10": {"on_each_member's_sign": {"agree": 3, "disagree": 0}, "on_each_pair's_order": {"agree": 1, "disagree": 0, "too_close_to_tell": 2}, "mean_difference": 0.74, "mean_absolute_difference_as_percent_of_the_mean_size": 8.7, "mean_absolute_difference_in_changes_between_members_as_percent_of_their_mean_size": 22.2}}}, {"quantity": "the energy of the change from the bare film, against free HCl at 0 K, in eV for each (HCl taken up)", "methods_and_checks": ["Single points, in VASP unless another code is named, on r²SCAN+rVV10 structures that the learned potential PET-MAD searched, at 0 K with static nuclei. One-shot HSE06 is HSE06's energy and levels on r²SCAN+rVV10's orbitals, without self-consistency. It hasn't been checked against measurements. A search with twice the effort, from another seed, found a lower form, by over 0.02 J/m², in 3 of 34 films with an ending or moved ions that keep their phase. The largest gain was 0.09 J/m², or 8% of their mean surface energy. The records give the forms so found, but a film with no such start may have missed as much."], "members": [{"member": "HfO2", "r²SCAN+rVV10": -1.555, "r²SCAN": -1.343, "PBEsol": -1.344, "LDA": -1.788, "one-shot HSE06": -1.181, "HSE06": -1.184}, {"member": "ZrO2", "r²SCAN+rVV10": -1.478, "r²SCAN": -1.274, "PBEsol": -1.279, "LDA": -1.718, "one-shot HSE06": -1.132, "HSE06": -1.136}, {"member": "Hf0.5Zr0.5O2", "r²SCAN+rVV10": -1.508, "r²SCAN": -1.3, "PBEsol": -1.304, "LDA": -1.745, "one-shot HSE06": -1.149, "HSE06": -1.152}], "agreement": {"margin": 0.03, "all methods": {"on_each_member's_sign": {"agree": 3, "disagree": 0}, "on_each_pair's_order": {"agree": 2, "disagree": 0, "too_close_to_tell": 1}}, "r²SCAN against r²SCAN+rVV10": {"on_each_member's_sign": {"agree": 3, "disagree": 0}, "on_each_pair's_order": {"agree": 2, "disagree": 0, "too_close_to_tell": 1}, "mean_difference": 0.208, "mean_absolute_difference_as_percent_of_the_mean_size": 13.7, "mean_absolute_difference_in_changes_between_members_as_percent_of_their_mean_size": 10.4}, "PBEsol against r²SCAN+rVV10": {"on_each_member's_sign": {"agree": 3, "disagree": 0}, "on_each_pair's_order": {"agree": 2, "disagree": 0, "too_close_to_tell": 1}, "mean_difference": 0.205, "mean_absolute_difference_as_percent_of_the_mean_size": 13.5, "mean_absolute_difference_in_changes_between_members_as_percent_of_their_mean_size": 15.6}, "LDA against r²SCAN+rVV10": {"on_each_member's_sign": {"agree": 3, "disagree": 0}, "on_each_pair's_order": {"agree": 2, "disagree": 0, "too_close_to_tell": 1}, "mean_difference": -0.237, "mean_absolute_difference_as_percent_of_the_mean_size": 15.6, "mean_absolute_difference_in_changes_between_members_as_percent_of_their_mean_size": 9.1}, "one-shot HSE06 against r²SCAN+rVV10": {"on_each_member's_sign": {"agree": 3, "disagree": 0}, "on_each_pair's_order": {"agree": 2, "disagree": 0, "too_close_to_tell": 1}, "mean_difference": 0.36, "mean_absolute_difference_as_percent_of_the_mean_size": 23.8, "mean_absolute_difference_in_changes_between_members_as_percent_of_their_mean_size": 36.4}, "HSE06 against r²SCAN+rVV10": {"on_each_member's_sign": {"agree": 3, "disagree": 0}, "on_each_pair's_order": {"agree": 2, "disagree": 0, "too_close_to_tell": 1}, "mean_difference": 0.356, "mean_absolute_difference_as_percent_of_the_mean_size": 23.5, "mean_absolute_difference_in_changes_between_members_as_percent_of_their_mean_size": 37.7}}}, {"quantity": "the mean surface stress, in N/m", "methods_and_checks": ["Single points, in VASP unless another code is named, on r²SCAN+rVV10 structures that the learned potential PET-MAD searched, at 0 K with static nuclei. One-shot HSE06 is HSE06's energy and levels on r²SCAN+rVV10's orbitals, without self-consistency. It hasn't been checked against measurements. A search with twice the effort, from another seed, found a lower form, by over 0.02 J/m², in 3 of 34 films with an ending or moved ions that keep their phase. The largest gain was 0.09 J/m², or 8% of their mean surface energy. The records give the forms so found, but a film with no such start may have missed as much."], "members": [{"member": "HfO2", "r²SCAN+rVV10": -3.04}, {"member": "ZrO2", "r²SCAN+rVV10": -2.7}, {"member": "Hf0.5Zr0.5O2", "r²SCAN+rVV10": -2.88}]}]}